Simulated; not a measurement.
{"formula": "Sc3Hf2TaN6", "space_group": "C2/m", "property": "Bader charges", "method": {"name": "r²SCAN, with Bader's analysis of the density", "program": "our DFT code", "known_error": "In our tests on over 100 crystals, our DFT code's and VASP's mean charges of an element differed by 0.01 e in the median, and by about 0.3 e at most, in perchlorates, where our DFT code's match a calculation with all the electrons."}, "notes": ["A Bader charge is not an oxidation state: in a salt it's usually smaller, and in an alloy it also counts how the atoms share the space.", "Our own script averages the atoms' charges, and gives any maximum of the density on a bond between two like atoms of a non-metal or metalloid to those atoms.", "Electrons between the atoms, as in an electride, count as an atom's unless the density has a maximum there.", "The values leave out spin–orbit coupling."], "structure": {"cell": {"a": 5.475, "b": 9.483, "c": 5.508, "beta": 109.41}, "sites": [["Sc", "2a", 0, 0, 0], ["Sc", "4g", 0, 0.3333, 0], ["Hf", "4h", 0, 0.1671, 0.5], ["Ta", "2d", 0, 0.5, 0.5], ["N", "4i", 0.2502, 0, 0.7462], ["N", "8j", 0.2475, 0.3341, 0.7445]], "relaxed_in": "r²SCAN", "starting_structure": "a calculated one from the Alexandria database"}, "values": {"mean_charges_e": {"Sc": 1.77, "Hf": 2.15, "Ta": 2.04, "N": -1.94}, "mean_basin_volumes_Å3": {"Sc": 8.8, "Hf": 10.7, "Ta": 11.5, "N": 12.6}}, "ground_state": {"method": "r²SCAN", "program": "our DFT code", "energy_above_hull_meV_per_atom": 55, "magnetic_order": "none"}, "run_times": {"this_property": ["Our DFT code, r²SCAN single point with Bader charges (12 atoms, 9×9×9 k-mesh): 13 s on 16 vCPUs (AMD EPYC)."]}}